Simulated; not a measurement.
{"formula": "LaCuGa", "space_group": "P6_3/mmc", "property": "relaxed structure and formation energy", "method": {"name": "r²SCAN", "program": "dft", "known_error": "On alloys and other crystals with few anions or none in our tests, it missed measured formation enthalpies by 0.05 eV per atom and volumes by 1.5% on average. Its competing phases and elements may have used any of our builds. Put on one zero, their energies agreed within 0.13 meV per atom in nine of ten, but about one magnetic run in fifty ended in another state."}, "notes": ["A learned potential took the relaxation's first steps, and DFT finished it. No distortion of lower symmetry was looked for, except any that an order of spins or orbitals brings, so the crystal may be unstable against one.", "The hull is built from a list of measured and predicted phases of these elements, in the same method. Most of those were relaxed by a learned potential and then loosely by DFT, which in a few left the potential's cell as it was.", "In our tests the cohesive energies of 22 transition metals missed by 0.4 eV per atom on average, and a compound carries its elements' errors in proportion.", "The states at the Fermi level are averaged over about 0.1 eV.", "The formation energy is relative to double hcp La, fcc Cu and α-Ga."], "caution": "Some of these results are doubtful; see the notes after them.", "structure": {"cell": {"a": 4.377, "c": 8.11}, "sites": [["La", "2a", 0, 0, 0], ["Cu", "2c", "1/3", "2/3", 0.25], ["Ga", "2d", "1/3", "2/3", 0.75]], "relaxed_in": "r²SCAN", "before_relaxation": {"source": "a calculated one from the Open Quantum Materials Database", "space_group": "P6_3/mmc", "cell": {"a": 4.45, "c": 7.822}, "sites": [["La", "2a", 0, 0, 0], ["Cu", "2c", "1/3", "2/3", 0.25], ["Ga", "2d", "1/3", "2/3", 0.75]]}}, "values": {"formation_energy_eV_per_atom": -0.473, "energy_above_hull_meV_per_atom": 34, "cohesive_energy_eV_per_atom": 4.03, "band_gap_eV": 0.0, "states_at_fermi_level_per_eV_per_atom": 0.75, "unenhanced_sommerfeld_coefficient_mJ_per_K2_per_mol_of_atoms": 1.77, "density_g_per_cm3": 6.72, "volume_Å3_per_atom": 22.43, "magnetic_order": "ferromagnetic", "kind_of_order_is_decided_in_this_method": true, "net_moment_μB_per_formula_unit": 0.62, "dimensions_of_bonding": 3, "is_polar": false, "nearest_neighbours_Å": {"Cu–Ga": 2.53, "La–Cu": 3.24}, "neighbours": {"La": "6 Cu at 3.24 Å and 6 Ga at 3.24 Å", "Cu": "3 Ga at 2.53 Å and 6 La at 3.24 Å", "Ga": "3 Cu at 2.53 Å and 6 La at 3.24 Å"}, "lowest_mixture_of_other_formulas": [{"formula": "LaCu2", "space_group": "P6/mmm", "share_of_atoms": 0.5, "formation_energy_eV_per_atom": -0.195, "structure_is_from": "the Materials Project"}, {"formula": "LaGa2", "space_group": "P6/mmm", "share_of_atoms": 0.5, "formation_energy_eV_per_atom": -0.819, "structure_is_from": "the Materials Project"}], "energy_above_that_mixture_meV_per_atom": 34}, "notes_on_the_results": {"notes": ["Another structure of this formula, one built by analogy with a form of DyCuGa, in space group C2/m, lies 5 meV per atom below the crystal. That structure has a formation energy of −0.478 eV per atom and 21.6 Å³ per atom, and is listed with 6 atoms in its primitive cell. On its own mesh of k-points, that structure's gap is zero in r²SCAN.", "DFT often gives a metal weak moments that the real one lacks, so this one's may not be real."]}, "run_times": {"relaxation_and_ground_state": ["The learned potential PET-MAD, first guess at the structure, which DFT may not use (6 atoms): 10 s on 4 vCPUs (Intel Xeon).", "r²SCAN single point, 10 runs: from 6 s (6 atoms, 320 k-points, light settings) to 67 s (12 atoms, 192 k-points, spin-polarised, light settings) on 4 vCPUs (Intel Xeon), summing to 3.0 min.", "r²SCAN single point, 2 runs (12 atoms, 160 k-points, spin-polarised, light settings): 9 to 19 s each on 16 vCPUs.", "r²SCAN relaxation, 2 runs (6 atoms): 5 s (405 k-points, spin-polarised, 4 steps) and 6 s (864 k-points, 5 steps) on 16 vCPUs.", "r²SCAN relaxation, 2 runs (6 atoms, 6 steps): 18 s (405 k-points) and 26 s (726 k-points) on 4 vCPUs (Intel Xeon).", "r²SCAN single point with band energies (6 atoms, 726 k-points, bands at 147 k-points, spin-polarised): 11 s on 16 vCPUs (Intel Xeon).", "Together these used 29 vCPU-minutes."]}}